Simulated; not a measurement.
{"material": "amorphous Ho₀.₅Sr₀.₅O₁.₀₇N₀.₁₂ on GaN", "family": "amorphous insulators on GaN and silicon carbide", "design": {"channel": "GaN", "host": "Sr", "guest": "Ho", "share": 0.5, "nitrogen": 0.1}, "what": "one periodic stack of partly crystallised Ho₀.₅Sr₀.₅O₁.₀₇N₀.₁₂ and GaN(0001), with two interfaces", "formula": "Ga120Ho24Sr24H18N126O60", "method": "Quenched from the melt with the learned potential PET-MAD, and partly relaxed in r²SCAN (our DFT code) with the channel's inner planes held. The barriers use this stack's line-up, HSE06 edges for the channel, and dielectric-dependent PBE0 edges for the vibrating glass. The channel is two mirrored halves, whose backs are capped with hydrogen and face each other across a gap.", "check_against_measurements": {"summary": "Barriers for holes were compared with 18 photoemission values from three groups, mostly of simple oxides on GaN. A change of insulator within one group's values was 0.63 eV off, against 1.03 eV for predicting no change, but among the metal oxides alone it was hardly better than predicting no change. Barriers for electrons failed the same check (1.6 eV off, no better than no change), and oxynitrides, the interface's own dipole and the other properties are unchecked.", "properties": {"barrier for holes": {"bar": "missed, with an error in a change of 0.63 eV, where 0.5 was allowed and predicting no change gives 1.03", "least_change_taken_as_resolved": "0.65 eV"}}, "failed": {"barrier for electrons": "an error in a change of 1.63 eV, against a bar of 0.50 and 1.60 for predicting no change"}}, "known_limit": "Against 12 measured cases on GaN and SiC, ten of this method's conduction edges were within about 0.8 eV, as often high as low. MgO's was about 3 eV too low, and that of an oxide of Al and Ti 1.5 eV too high. So a change in the barrier for electrons between insulators was no better than predicting none. Where our DFT code holds a lanthanide's 4f shell in the core, it uses pslibrary's PAW files with an added f projector. That projector was set by agreement with VASP, so a repeat in VASP isn't wholly independent.", "caveats": ["The learned potential treated Ho as Y. DFT has Ho with its 4f shell in the core, so the edges leave out any 4f levels.", "By our own rule, a cell is partly crystallised if its cations' strongest Bragg peak is over half a perfect crystal's. Glassy ones have 0.15 to 0.4 of it, and some lie between.", "The hybrid's gaps of these glasses can miss those of real films by about 2 eV either way. Silica's is 9.9 eV against a measured 8.9 (Afanas'ev and Stesmans, 2000), and MgO's barriers on GaN are 2.3 eV for holes and 0.1 for electrons, against a measured 1.2 and 2.8 (Supardan and colleagues, 2019)."], "quench_ps": 13.8, "partly_crystallised": true, "strongest_bragg_peak_of_the_cations": 0.607, "barriers_ev": {"electrons": 0.952, "holes": -0.431}, "r2scan_gap_at_one_k_point_ev": 1.333, "largest_force_left_ev_angstrom": 0.079, "structure_from_learned_potential": {"lattice_angstrom": [[9.567, 5.524, 0.0], [-9.567, 5.524, 0.0], [0.0, 0.0, 52.278]], "sites_fractional": [["Ga", 0.9995, 0.4975, 0.5273], ["Ga", 0.1581, 0.831, 0.5373], ["Ga", 0.0032, 0.013, 0.5376], ["Ga", 0.1592, 0.3476, 0.5389], ["Ga", 0.3468, 0.6862, 0.5398], ["Ga", 0.3331, 0.1678, 0.5301], ["Ga", 0.4857, 0.4897, 0.5382], ["Ga", 0.6753, 0.8293, 0.5374], ["Ga", 0.4974, 0.0121, 0.5399], ["Ga", 0.6751, 0.3408, 0.537], ["Ga", 0.8347, 0.6698, 0.5369], ["Ga", 0.8143, 0.1533, 0.5399], ["N", 0.1701, 0.669, 0.5252], ["N", 0.3261, 0.996, 0.5241], ["N", 0.1707, 0.1817, 0.5253], ["N", 0.3296, 0.5096, 0.5259], ["N", 0.5105, 0.8478, 0.526], ["N", 0.5028, 0.3336, 0.5243], ["N", 0.6591, 0.6543, 0.5247], ["N", 0.8345, 0.0011, 0.5244], ["N", 0.6614, 0.1696, 0.5245], ["N", 0.8361, 0.5057, 0.5225], ["N", 0.9988, 0.8421, 0.5247], ["N", 0.9864, 0.3228, 0.5236], ["Ga", 0.1706, 0.6697, 0.4866], ["Ga", 0.3336, 0.998, 0.4865], ["Ga", 0.165, 0.1682, 0.4868], ["Ga", 0.333, 0.5018, 0.4881], ["Ga", 0.5025, 0.8361, 0.4882], ["Ga", 0.5025, 0.3357, 0.4865], ["Ga", 0.6654, 0.6651, 0.4875], ["Ga", 0.833, 0.0, 0.4874], ["Ga", 0.6662, 0.1664, 0.4877], ["Ga", 0.8311, 0.5006, 0.4855], ["Ga", 0.9995, 0.8347, 0.4874], ["Ga", 0.9978, 0.3283, 0.4863], ["N", 0.0, 0.5, 0.4748], ["N", 0.1667, 0.8333, 0.4748], ["N", 0.0, 0.0, 0.4748], ["N", 0.1667, 0.3333, 0.4748], ["N", 0.3333, 0.6667, 0.4748], ["N", 0.3333, 0.1667, 0.4748], ["N", 0.5, 0.5, 0.4748], ["N", 0.6667, 0.8333, 0.4748], ["N", 0.5, 0.0, 0.4748], ["N", 0.6667, 0.3333, 0.4748], ["N", 0.8333, 0.6667, 0.4748], ["N", 0.8333, 0.1667, 0.4748], ["Ga", 0.0, 0.5, 0.4373], ["Ga", 0.1667, 0.8333, 0.4373], ["Ga", 0.0, 0.0, 0.4373], ["Ga", 0.1667, 0.3333, 0.4373], ["Ga", 0.3333, 0.6667, 0.4373], ["Ga", 0.3333, 0.1667, 0.4373], ["Ga", 0.5, 0.5, 0.4373], ["Ga", 0.6667, 0.8333, 0.4373], ["Ga", 0.5, 0.0, 0.4373], ["Ga", 0.6667, 0.3333, 0.4373], ["Ga", 0.8333, 0.6667, 0.4373], ["Ga", 0.8333, 0.1667, 0.4373], ["N", 0.1667, 0.6667, 0.4251], ["N", 0.3333, 1.0, 0.4251], ["N", 0.1667, 0.1667, 0.4251], ["N", 0.3333, 0.5, 0.4251], ["N", 0.5, 0.8333, 0.4251], ["N", 0.5, 0.3333, 0.4251], ["N", 0.6667, 0.6667, 0.4251], ["N", 0.8333, 1.0, 0.4251], ["N", 0.6667, 0.1667, 0.4251], ["N", 0.8333, 0.5, 0.4251], ["N", 0.0, 0.8333, 0.4251], ["N", 1.0, 0.3333, 0.4251], ["Ga", 0.1667, 0.6667, 0.3877], ["Ga", 0.3333, 1.0, 0.3877], ["Ga", 0.1667, 0.1667, 0.3877], ["Ga", 0.3333, 0.5, 0.3877], ["Ga", 0.5, 0.8333, 0.3877], ["Ga", 0.5, 0.3333, 0.3877], ["Ga", 0.6667, 0.6667, 0.3877], ["Ga", 0.8333, 1.0, 0.3877], ["Ga", 0.6667, 0.1667, 0.3877], ["Ga", 0.8333, 0.5, 0.3877], ["Ga", 0.0, 0.8333, 0.3877], ["Ga", 1.0, 0.3333, 0.3877], ["N", 0.0, 0.5, 0.3754], ["N", 0.1667, 0.8333, 0.3754], ["N", 0.0, 0.0, 0.3754], ["N", 0.1667, 0.3333, 0.3754], ["N", 0.3333, 0.6667, 0.3754], ["N", 0.3333, 0.1667, 0.3754], ["N", 0.5, 0.5, 0.3754], ["N", 0.6667, 0.8333, 0.3754], ["N", 0.5, 0.0, 0.3754], ["N", 0.6667, 0.3333, 0.3754], ["N", 0.8333, 0.6667, 0.3754], ["N", 0.8333, 0.1667, 0.3754], ["Ga", 0.0, 0.5, 0.338], ["Ga", 0.1667, 0.8333, 0.338], ["Ga", 0.0, 0.0, 0.338], ["Ga", 0.1667, 0.3333, 0.338], ["Ga", 0.3333, 0.6667, 0.338], ["Ga", 0.3333, 0.1667, 0.338], ["Ga", 0.5, 0.5, 0.338], ["Ga", 0.6667, 0.8333, 0.338], ["Ga", 0.5, 0.0, 0.338], ["Ga", 0.6667, 0.3333, 0.338], ["Ga", 0.8333, 0.6667, 0.338], ["Ga", 0.8333, 0.1667, 0.338], ["N", 0.1667, 0.6667, 0.3257], ["N", 0.3333, 1.0, 0.3257], ["N", 0.1667, 0.1667, 0.3257], ["N", 0.3333, 0.5, 0.3257], ["N", 0.5, 0.8333, 0.3257], ["N", 0.5, 0.3333, 0.3257], ["N", 0.6667, 0.6667, 0.3257], ["N", 0.8333, 1.0, 0.3257], ["N", 0.6667, 0.1667, 0.3257], ["N", 0.8333, 0.5, 0.3257], ["N", 0.0, 0.8333, 0.3257], ["N", 1.0, 0.3333, 0.3257], ["H", 0.3333, 1.0, 0.3062], ["H", 0.1667, 0.1667, 0.3062], ["H", 0.3333, 0.5, 0.3062], ["H", 0.5, 0.8333, 0.3062], ["H", 0.6667, 0.6667, 0.3062], ["H", 0.6667, 0.1667, 0.3062], ["H", 0.8333, 0.5, 0.3062], ["H", 0.0, 0.8333, 0.3062], ["H", 1.0, 0.3333, 0.3062], ["Ga", 0.0063, 0.5044, 0.9994], ["Ga", 0.167, 0.8278, 0.0002], ["Ga", 0.0051, 0.0022, 0.0104], ["Ga", 0.1646, 0.3389, 0.9976], ["Ga", 0.3461, 0.6758, 0.0001], ["Ga", 0.3266, 0.16, 0.9989], ["Ga", 0.4984, 0.49, 0.9981], ["Ga", 0.6675, 0.8288, 0.0008], ["Ga", 0.4995, 0.0048, 0.9993], ["Ga", 0.6817, 0.3327, 0.9962], ["Ga", 0.8354, 0.6712, 0.9993], ["Ga", 0.8335, 0.1584, 0.0002], ["N", 0.1737, 0.6663, 0.0128], ["N", 0.3307, 0.998, 0.0123], ["N", 0.169, 0.1755, 0.0129], ["N", 0.3357, 0.4993, 0.0109], ["N", 0.5085, 0.8427, 0.0129], ["N", 0.5038, 0.3249, 0.0097], ["N", 0.663, 0.6588, 0.0118], ["N", 0.8336, 0.9945, 0.0142], ["N", 0.6703, 0.1656, 0.0118], ["N", 0.8382, 0.5051, 0.0112], ["N", 0.0025, 0.8328, 0.0134], ["N", 0.9982, 0.3319, 0.0115], ["Ga", 0.1677, 0.6661, 0.0497], ["Ga", 0.3334, 0.9998, 0.0495], ["Ga", 0.1708, 0.1718, 0.0507], ["Ga", 0.3341, 0.5002, 0.0488], ["Ga", 0.5007, 0.8349, 0.0498], ["Ga", 0.5019, 0.3325, 0.0482], ["Ga", 0.6658, 0.6649, 0.0493], ["Ga", 0.8303, 0.9995, 0.0513], ["Ga", 0.6666, 0.1669, 0.0491], ["Ga", 0.8335, 0.4997, 0.0488], ["Ga", 0.0, 0.8297, 0.051], ["Ga", 0.0002, 0.3335, 0.0491], ["N", 0.0, 0.5, 0.0619], ["N", 0.1667, 0.8333, 0.0619], ["N", 0.0, 0.0, 0.0619], ["N", 0.1667, 0.3333, 0.0619], ["N", 0.3333, 0.6667, 0.0619], ["N", 0.3333, 0.1667, 0.0619], ["N", 0.5, 0.5, 0.0619], ["N", 0.6667, 0.8333, 0.0619], ["N", 0.5, 0.0, 0.0619], ["N", 0.6667, 0.3333, 0.0619], ["N", 0.8333, 0.6667, 0.0619], ["N", 0.8333, 0.1667, 0.0619], ["Ga", 0.0, 0.5, 0.0994], ["Ga", 0.1667, 0.8333, 0.0994], ["Ga", 0.0, 0.0, 0.0994], ["Ga", 0.1667, 0.3333, 0.0994], ["Ga", 0.3333, 0.6667, 0.0994], ["Ga", 0.3333, 0.1667, 0.0994], ["Ga", 0.5, 0.5, 0.0994], ["Ga", 0.6667, 0.8333, 0.0994], ["Ga", 0.5, 0.0, 0.0994], ["Ga", 0.6667, 0.3333, 0.0994], ["Ga", 0.8333, 0.6667, 0.0994], ["Ga", 0.8333, 0.1667, 0.0994], ["N", 0.1667, 0.6667, 0.1116], ["N", 0.3333, 1.0, 0.1116], ["N", 0.1667, 0.1667, 0.1116], ["N", 0.3333, 0.5, 0.1116], ["N", 0.5, 0.8333, 0.1116], ["N", 0.5, 0.3333, 0.1116], ["N", 0.6667, 0.6667, 0.1116], ["N", 0.8333, 1.0, 0.1116], ["N", 0.6667, 0.1667, 0.1116], ["N", 0.8333, 0.5, 0.1116], ["N", 0.0, 0.8333, 0.1116], ["N", 1.0, 0.3333, 0.1116], ["Ga", 0.1667, 0.6667, 0.149], ["Ga", 0.3333, 1.0, 0.149], ["Ga", 0.1667, 0.1667, 0.149], ["Ga", 0.3333, 0.5, 0.149], ["Ga", 0.5, 0.8333, 0.149], ["Ga", 0.5, 0.3333, 0.149], ["Ga", 0.6667, 0.6667, 0.149], ["Ga", 0.8333, 1.0, 0.149], ["Ga", 0.6667, 0.1667, 0.149], ["Ga", 0.8333, 0.5, 0.149], ["Ga", 0.0, 0.8333, 0.149], ["Ga", 1.0, 0.3333, 0.149], ["N", 0.0, 0.5, 0.1613], ["N", 0.1667, 0.8333, 0.1613], ["N", 0.0, 0.0, 0.1613], ["N", 0.1667, 0.3333, 0.1613], ["N", 0.3333, 0.6667, 0.1613], ["N", 0.3333, 0.1667, 0.1613], ["N", 0.5, 0.5, 0.1613], ["N", 0.6667, 0.8333, 0.1613], ["N", 0.5, 0.0, 0.1613], ["N", 0.6667, 0.3333, 0.1613], ["N", 0.8333, 0.6667, 0.1613], ["N", 0.8333, 0.1667, 0.1613], ["Ga", 0.0, 0.5, 0.1987], ["Ga", 0.1667, 0.8333, 0.1987], ["Ga", 0.0, 0.0, 0.1987], ["Ga", 0.1667, 0.3333, 0.1987], ["Ga", 0.3333, 0.6667, 0.1987], ["Ga", 0.3333, 0.1667, 0.1987], ["Ga", 0.5, 0.5, 0.1987], ["Ga", 0.6667, 0.8333, 0.1987], ["Ga", 0.5, 0.0, 0.1987], ["Ga", 0.6667, 0.3333, 0.1987], ["Ga", 0.8333, 0.6667, 0.1987], ["Ga", 0.8333, 0.1667, 0.1987], ["N", 0.1667, 0.6667, 0.211], ["N", 0.3333, 1.0, 0.211], ["N", 0.1667, 0.1667, 0.211], ["N", 0.3333, 0.5, 0.211], ["N", 0.5, 0.8333, 0.211], ["N", 0.5, 0.3333, 0.211], ["N", 0.6667, 0.6667, 0.211], ["N", 0.8333, 1.0, 0.211], ["N", 0.6667, 0.1667, 0.211], ["N", 0.8333, 0.5, 0.211], ["N", 0.0, 0.8333, 0.211], ["N", 1.0, 0.3333, 0.211], ["H", 0.3333, 1.0, 0.2305], ["H", 0.1667, 0.1667, 0.2305], ["H", 0.3333, 0.5, 0.2305], ["H", 0.5, 0.8333, 0.2305], ["H", 0.6667, 0.6667, 0.2305], ["H", 0.6667, 0.1667, 0.2305], ["H", 0.8333, 0.5, 0.2305], ["H", 0.0, 0.8333, 0.2305], ["H", 1.0, 0.3333, 0.2305], ["O", 0.8494, 0.1204, 0.9663], ["Ho", 0.7449, 0.7711, 0.6484], ["Ho", 0.2624, 0.0572, 0.827], ["O", 0.2564, 0.1227, 0.9656], ["Sr", 0.9583, 0.5053, 0.763], ["O", 0.3913, 0.7459, 0.5741], ["Ho", 0.2911, 0.9704, 0.9417], ["N", 0.949, 0.213, 0.6761], ["O", 0.0376, 0.0552, 0.5726], ["O", 0.3599, 0.1675, 0.9166], ["O", 0.0838, 0.3772, 0.8308], ["O", 0.6321, 0.8838, 0.6728], ["O", 0.1063, 0.8385, 0.9157], ["Ho", 0.3094, 0.8787, 0.5999], ["Sr", 0.4976, 0.0231, 0.6994], ["O", 0.4672, 0.7879, 0.7881], ["O", 0.1444, 0.8111, 0.5721], ["N", 0.6791, 0.8312, 0.9124], ["Ho", 0.9685, 0.6439, 0.9384], ["O", 0.2907, 0.5574, 0.6791], ["O", 0.7988, 0.0317, 0.8515], ["Sr", 0.1426, 0.3088, 0.7108], ["O", 0.7743, 0.4506, 0.7285], ["Ho", 0.9097, 0.3018, 0.9436], ["O", 0.4048, 0.8602, 0.7348], ["N", 0.1757, 0.9653, 0.6189], ["O", 0.5388, 0.9826, 0.6221], ["O", 0.3548, 0.4981, 0.9145], ["Sr", 0.0807, 0.7665, 0.6525], ["Sr", 0.2591, 0.5967, 0.8154], ["O", 0.8669, 0.2992, 0.6223], ["O", 0.1265, 0.6784, 0.7943], ["Ho", 0.6076, 0.9064, 0.7547], ["O", 0.4475, 0.0951, 0.8046], ["O", 0.7319, 0.1473, 0.9173], ["O", 0.8519, 0.6798, 0.6256], ["O", 0.7142, 0.7934, 0.5702], ["Sr", 0.8545, 0.6834, 0.7121], ["O", 0.1559, 0.3003, 0.6244], ["Ho", 0.3079, 0.3053, 0.9395], ["O", 0.9429, 0.5131, 0.6716], ["O", 0.1087, 0.3828, 0.5713], ["Ho", 0.9874, 0.8601, 0.5931], ["O", 0.774, 0.7503, 0.7999], ["Sr", 0.1551, 0.0367, 0.8871], ["O", 0.4862, 0.0233, 0.9638], ["O", 0.1603, 0.351, 0.9613], ["O", 0.1431, 0.8077, 0.9659], ["O", 0.4317, 0.4273, 0.5717], ["Ho", 0.8375, 0.324, 0.7061], ["Sr", 0.3159, 0.5299, 0.5984], ["Sr", 0.9389, 0.9742, 0.949], ["Sr", 0.3167, 0.8858, 0.7771], ["Ho", 0.2349, 0.5726, 0.9411], ["O", 0.6686, 0.5804, 0.6743], ["Sr", 0.178, 0.7219, 0.8822], ["O", 0.688, 0.8304, 0.966], ["Sr", 0.5307, 0.653, 0.6989], ["N", 0.2007, 0.6489, 0.6257], ["Sr", 0.3279, 0.2149, 0.6019], ["O", 0.8488, 0.7092, 0.9645], ["O", 0.4915, 0.4609, 0.9622], ["O", 0.8737, 0.661, 0.5704], ["Ho", 0.5828, 0.9165, 0.9437], ["Sr", 0.1788, 0.3748, 0.8709], ["O", 0.8416, 0.9886, 0.6239], ["O", 0.1992, 0.1844, 0.8496], ["Ho", 0.7515, 0.1089, 0.6512], ["Ho", 0.0714, 0.4271, 0.6507], ["O", 0.0544, 0.5137, 0.9147], ["Sr", 0.6574, 0.5491, 0.5926], ["Ho", 0.3962, 0.7515, 0.6509], ["Ho", 0.4701, 0.6954, 0.8933], ["O", 0.7906, 0.4705, 0.7952], ["O", 0.768, 0.0445, 0.7866], ["Ho", 0.7215, 0.4351, 0.6541], ["O", 0.393, 0.7149, 0.9662], ["O", 0.3773, 0.7906, 0.9162], ["Ho", 0.6481, 0.2014, 0.5969], ["O", 0.1896, 0.8951, 0.8542], ["O", 0.94, 0.7216, 0.759], ["Sr", 0.6916, 0.2207, 0.8049], ["O", 0.7542, 0.5447, 0.9208], ["O", 0.7168, 0.0953, 0.7225], ["N", 0.702, 0.7955, 0.7324], ["O", 0.3028, 0.8399, 0.676], ["Sr", 0.9919, 0.1434, 0.8222], ["O", 0.0929, 0.9622, 0.8001], ["O", 0.547, 0.7032, 0.6239], ["Sr", 0.2114, 0.6722, 0.7099], ["Ho", 0.6311, 0.8845, 0.5953], ["Sr", 0.6187, 0.2918, 0.9238], ["Ho", 0.659, 0.6436, 0.941], ["Sr", 0.9821, 0.5375, 0.5894], ["O", 0.4573, 0.0611, 0.5728], ["Ho", 0.8338, 0.9925, 0.7049], ["O", 0.0483, 0.439, 0.726], ["O", 0.72, 0.3737, 0.5708], ["Sr", 0.6553, 0.8574, 0.8185], ["Sr", 0.0678, 0.0861, 0.6513], ["Sr", 0.931, 0.943, 0.7652], ["O", 0.0203, 0.1334, 0.9104], ["Ho", 0.959, 0.7245, 0.8027], ["O", 0.6738, 0.2339, 0.673], ["O", 0.3402, 0.6397, 0.86], ["N", 0.7643, 0.1065, 0.5746], ["O", 0.02, 0.0854, 0.7273], ["Ho", 0.8102, 0.0406, 0.8924], ["O", 0.9166, 0.8769, 0.6768], ["O", 0.7442, 0.3332, 0.9632], ["Ho", 0.9706, 0.1907, 0.5951], ["O", 0.0334, 0.5145, 0.9645], ["O", 0.5822, 0.336, 0.6208], ["Sr", 0.6828, 0.5686, 0.7687]]}, "structure_after_r2scan": {"lattice_angstrom": [[9.567, 5.524, 0.0], [-9.567, 5.524, 0.0], [0.0, 0.0, 52.278]], "sites_fractional": [["Ga", 0.999, 0.4962, 0.5277], ["Ga", 0.1594, 0.8304, 0.5377], ["Ga", 0.0024, 0.0102, 0.538], ["Ga", 0.1591, 0.3451, 0.5389], ["Ga", 0.3458, 0.6844, 0.5401], ["Ga", 0.3338, 0.168, 0.531], ["Ga", 0.4875, 0.4895, 0.5386], ["Ga", 0.6726, 0.8274, 0.5379], ["Ga", 0.4973, 0.0112, 0.5403], ["Ga", 0.6753, 0.3391, 0.5372], ["Ga", 0.8352, 0.6691, 0.537], ["Ga", 0.8142, 0.1508, 0.5403], ["N", 0.1698, 0.6679, 0.5252], ["N", 0.3265, 0.9961, 0.5245], ["N", 0.17, 0.1794, 0.5254], ["N", 0.3302, 0.5081, 0.5261], ["N", 0.5092, 0.8466, 0.5261], ["N", 0.5034, 0.333, 0.5244], ["N", 0.66, 0.6541, 0.5246], ["N", 0.8337, 0.9981, 0.5246], ["N", 0.6616, 0.1679, 0.5248], ["N", 0.8359, 0.5045, 0.5226], ["N", 0.0002, 0.8411, 0.5249], ["N", 0.9869, 0.3223, 0.5238], ["Ga", 0.1706, 0.6696, 0.4868], ["Ga", 0.3336, 0.9981, 0.4869], ["Ga", 0.1651, 0.168, 0.4872], ["Ga", 0.3333, 0.5019, 0.4883], ["Ga", 0.5025, 0.8363, 0.4885], ["Ga", 0.5025, 0.3355, 0.4868], ["Ga", 0.6655, 0.665, 0.4877], ["Ga", 0.8329, 0.9996, 0.4878], ["Ga", 0.6662, 0.1661, 0.4879], ["Ga", 0.831, 0.5006, 0.4858], ["Ga", 0.9997, 0.8347, 0.4876], ["Ga", 0.9977, 0.3281, 0.4866], ["N", 0.0, 0.5, 0.4748], ["N", 0.1667, 0.8333, 0.4748], ["N", 0.0, 0.0, 0.4748], ["N", 0.1667, 0.3333, 0.4748], ["N", 0.3333, 0.6667, 0.4748], ["N", 0.3333, 0.1667, 0.4748], ["N", 0.5, 0.5, 0.4748], ["N", 0.6667, 0.8333, 0.4748], ["N", 0.5, 0.0, 0.4748], ["N", 0.6667, 0.3333, 0.4748], ["N", 0.8333, 0.6667, 0.4748], ["N", 0.8333, 0.1667, 0.4748], ["Ga", 0.0, 0.5, 0.4373], ["Ga", 0.1667, 0.8333, 0.4373], ["Ga", 0.0, 0.0, 0.4373], ["Ga", 0.1667, 0.3333, 0.4373], ["Ga", 0.3333, 0.6667, 0.4373], ["Ga", 0.3333, 0.1667, 0.4373], ["Ga", 0.5, 0.5, 0.4373], ["Ga", 0.6667, 0.8333, 0.4373], ["Ga", 0.5, 0.0, 0.4373], ["Ga", 0.6667, 0.3333, 0.4373], ["Ga", 0.8333, 0.6667, 0.4373], ["Ga", 0.8333, 0.1667, 0.4373], ["N", 0.1667, 0.6667, 0.4251], ["N", 0.3333, 1.0, 0.4251], ["N", 0.1667, 0.1667, 0.4251], ["N", 0.3333, 0.5, 0.4251], ["N", 0.5, 0.8333, 0.4251], ["N", 0.5, 0.3333, 0.4251], ["N", 0.6667, 0.6667, 0.4251], ["N", 0.8333, 1.0, 0.4251], ["N", 0.6667, 0.1667, 0.4251], ["N", 0.8333, 0.5, 0.4251], ["N", 0.0, 0.8333, 0.4251], ["N", 1.0, 0.3333, 0.4251], ["Ga", 0.1667, 0.6667, 0.3877], ["Ga", 0.3333, 1.0, 0.3877], ["Ga", 0.1667, 0.1667, 0.3877], ["Ga", 0.3333, 0.5, 0.3877], ["Ga", 0.5, 0.8333, 0.3877], ["Ga", 0.5, 0.3333, 0.3877], ["Ga", 0.6667, 0.6667, 0.3877], ["Ga", 0.8333, 1.0, 0.3877], ["Ga", 0.6667, 0.1667, 0.3877], ["Ga", 0.8333, 0.5, 0.3877], ["Ga", 0.0, 0.8333, 0.3877], ["Ga", 1.0, 0.3333, 0.3877], ["N", 0.0, 0.5, 0.3754], ["N", 0.1667, 0.8333, 0.3754], ["N", 0.0, 0.0, 0.3754], ["N", 0.1667, 0.3333, 0.3754], ["N", 0.3333, 0.6667, 0.3754], ["N", 0.3333, 0.1667, 0.3754], ["N", 0.5, 0.5, 0.3754], ["N", 0.6667, 0.8333, 0.3754], ["N", 0.5, 0.0, 0.3754], ["N", 0.6667, 0.3333, 0.3754], ["N", 0.8333, 0.6667, 0.3754], ["N", 0.8333, 0.1667, 0.3754], ["Ga", 0.0, 0.5, 0.338], ["Ga", 0.1667, 0.8333, 0.338], ["Ga", 0.0, 0.0, 0.338], ["Ga", 0.1667, 0.3333, 0.338], ["Ga", 0.3333, 0.6667, 0.338], ["Ga", 0.3333, 0.1667, 0.338], ["Ga", 0.5, 0.5, 0.338], ["Ga", 0.6667, 0.8333, 0.338], ["Ga", 0.5, 0.0, 0.338], ["Ga", 0.6667, 0.3333, 0.338], ["Ga", 0.8333, 0.6667, 0.338], ["Ga", 0.8333, 0.1667, 0.338], ["N", 0.1667, 0.6667, 0.3257], ["N", 0.3333, 1.0, 0.3257], ["N", 0.1667, 0.1667, 0.3257], ["N", 0.3333, 0.5, 0.3257], ["N", 0.5, 0.8333, 0.3257], ["N", 0.5, 0.3333, 0.3257], ["N", 0.6667, 0.6667, 0.3257], ["N", 0.8333, 1.0, 0.3257], ["N", 0.6667, 0.1667, 0.3257], ["N", 0.8333, 0.5, 0.3257], ["N", 0.0, 0.8333, 0.3257], ["N", 1.0, 0.3333, 0.3257], ["H", 0.3333, 1.0, 0.3062], ["H", 0.1667, 0.1667, 0.3062], ["H", 0.3333, 0.5, 0.3062], ["H", 0.5, 0.8333, 0.3062], ["H", 0.6667, 0.6667, 0.3062], ["H", 0.6667, 0.1667, 0.3062], ["H", 0.8333, 0.5, 0.3062], ["H", 0.0, 0.8333, 0.3062], ["H", 1.0, 0.3333, 0.3062], ["Ga", 0.0038, 0.503, 0.9994], ["Ga", 0.1659, 0.8274, 0.0001], ["Ga", 0.0042, 0.0016, 0.0092], ["Ga", 0.1641, 0.3383, 0.9979], ["Ga", 0.3415, 0.6713, 0.0002], ["Ga", 0.3257, 0.1602, 0.9996], ["Ga", 0.4984, 0.492, 0.9982], ["Ga", 0.6659, 0.8299, 0.0006], ["Ga", 0.4977, 0.0034, 0.9986], ["Ga", 0.6758, 0.3323, 0.9956], ["Ga", 0.8345, 0.6716, 0.999], ["Ga", 0.8351, 0.1625, 0.9997], ["N", 0.1714, 0.6652, 0.0127], ["N", 0.3302, 0.9978, 0.0123], ["N", 0.1674, 0.1744, 0.013], ["N", 0.3355, 0.4986, 0.0113], ["N", 0.5047, 0.8403, 0.0124], ["N", 0.5019, 0.326, 0.0099], ["N", 0.663, 0.6606, 0.0118], ["N", 0.8332, 0.9961, 0.0134], ["N", 0.6687, 0.1657, 0.0111], ["N", 0.835, 0.5036, 0.0108], ["N", 0.0015, 0.8325, 0.0134], ["N", 0.999, 0.3333, 0.012], ["Ga", 0.1674, 0.6659, 0.0495], ["Ga", 0.3334, 0.9996, 0.0494], ["Ga", 0.1698, 0.1712, 0.0506], ["Ga", 0.334, 0.5, 0.0489], ["Ga", 0.5002, 0.8348, 0.0495], ["Ga", 0.5016, 0.3327, 0.0482], ["Ga", 0.6657, 0.6651, 0.0492], ["Ga", 0.8307, 0.9998, 0.0508], ["Ga", 0.6664, 0.1669, 0.0487], ["Ga", 0.833, 0.4996, 0.0485], ["Ga", 0.0, 0.8301, 0.0507], ["Ga", 0.0004, 0.3338, 0.0491], ["N", 0.0, 0.5, 0.0619], ["N", 0.1667, 0.8333, 0.0619], ["N", 0.0, 0.0, 0.0619], ["N", 0.1667, 0.3333, 0.0619], ["N", 0.3333, 0.6667, 0.0619], ["N", 0.3333, 0.1667, 0.0619], ["N", 0.5, 0.5, 0.0619], ["N", 0.6667, 0.8333, 0.0619], ["N", 0.5, 0.0, 0.0619], ["N", 0.6667, 0.3333, 0.0619], ["N", 0.8333, 0.6667, 0.0619], ["N", 0.8333, 0.1667, 0.0619], ["Ga", 0.0, 0.5, 0.0994], ["Ga", 0.1667, 0.8333, 0.0994], ["Ga", 0.0, 0.0, 0.0994], ["Ga", 0.1667, 0.3333, 0.0994], ["Ga", 0.3333, 0.6667, 0.0994], ["Ga", 0.3333, 0.1667, 0.0994], ["Ga", 0.5, 0.5, 0.0994], ["Ga", 0.6667, 0.8333, 0.0994], ["Ga", 0.5, 0.0, 0.0994], ["Ga", 0.6667, 0.3333, 0.0994], ["Ga", 0.8333, 0.6667, 0.0994], ["Ga", 0.8333, 0.1667, 0.0994], ["N", 0.1667, 0.6667, 0.1116], ["N", 0.3333, 1.0, 0.1116], ["N", 0.1667, 0.1667, 0.1116], ["N", 0.3333, 0.5, 0.1116], ["N", 0.5, 0.8333, 0.1116], ["N", 0.5, 0.3333, 0.1116], ["N", 0.6667, 0.6667, 0.1116], ["N", 0.8333, 1.0, 0.1116], ["N", 0.6667, 0.1667, 0.1116], ["N", 0.8333, 0.5, 0.1116], ["N", 0.0, 0.8333, 0.1116], ["N", 1.0, 0.3333, 0.1116], ["Ga", 0.1667, 0.6667, 0.149], ["Ga", 0.3333, 1.0, 0.149], ["Ga", 0.1667, 0.1667, 0.149], ["Ga", 0.3333, 0.5, 0.149], ["Ga", 0.5, 0.8333, 0.149], ["Ga", 0.5, 0.3333, 0.149], ["Ga", 0.6667, 0.6667, 0.149], ["Ga", 0.8333, 1.0, 0.149], ["Ga", 0.6667, 0.1667, 0.149], ["Ga", 0.8333, 0.5, 0.149], ["Ga", 0.0, 0.8333, 0.149], ["Ga", 1.0, 0.3333, 0.149], ["N", 0.0, 0.5, 0.1613], ["N", 0.1667, 0.8333, 0.1613], ["N", 0.0, 0.0, 0.1613], ["N", 0.1667, 0.3333, 0.1613], ["N", 0.3333, 0.6667, 0.1613], ["N", 0.3333, 0.1667, 0.1613], ["N", 0.5, 0.5, 0.1613], ["N", 0.6667, 0.8333, 0.1613], ["N", 0.5, 0.0, 0.1613], ["N", 0.6667, 0.3333, 0.1613], ["N", 0.8333, 0.6667, 0.1613], ["N", 0.8333, 0.1667, 0.1613], ["Ga", 0.0, 0.5, 0.1987], ["Ga", 0.1667, 0.8333, 0.1987], ["Ga", 0.0, 0.0, 0.1987], ["Ga", 0.1667, 0.3333, 0.1987], ["Ga", 0.3333, 0.6667, 0.1987], ["Ga", 0.3333, 0.1667, 0.1987], ["Ga", 0.5, 0.5, 0.1987], ["Ga", 0.6667, 0.8333, 0.1987], ["Ga", 0.5, 0.0, 0.1987], ["Ga", 0.6667, 0.3333, 0.1987], ["Ga", 0.8333, 0.6667, 0.1987], ["Ga", 0.8333, 0.1667, 0.1987], ["N", 0.1667, 0.6667, 0.211], ["N", 0.3333, 1.0, 0.211], ["N", 0.1667, 0.1667, 0.211], ["N", 0.3333, 0.5, 0.211], ["N", 0.5, 0.8333, 0.211], ["N", 0.5, 0.3333, 0.211], ["N", 0.6667, 0.6667, 0.211], ["N", 0.8333, 1.0, 0.211], ["N", 0.6667, 0.1667, 0.211], ["N", 0.8333, 0.5, 0.211], ["N", 0.0, 0.8333, 0.211], ["N", 1.0, 0.3333, 0.211], ["H", 0.3333, 1.0, 0.2305], ["H", 0.1667, 0.1667, 0.2305], ["H", 0.3333, 0.5, 0.2305], ["H", 0.5, 0.8333, 0.2305], ["H", 0.6667, 0.6667, 0.2305], ["H", 0.6667, 0.1667, 0.2305], ["H", 0.8333, 0.5, 0.2305], ["H", 0.0, 0.8333, 0.2305], ["H", 1.0, 0.3333, 0.2305], ["O", 0.8618, 0.1419, 0.9658], ["Ho", 0.746, 0.7658, 0.6486], ["Ho", 0.2618, 0.0508, 0.8274], ["O", 0.2583, 0.1257, 0.9662], ["Sr", 0.9561, 0.4978, 0.7627], ["O", 0.3846, 0.7399, 0.5744], ["Ho", 0.2833, 0.9768, 0.9423], ["N", 0.9467, 0.207, 0.6755], ["O", 0.0344, 0.0472, 0.573], ["O", 0.3505, 0.1678, 0.9167], ["O", 0.0715, 0.3612, 0.8286], ["O", 0.6361, 0.8829, 0.673], ["O", 0.1067, 0.8394, 0.916], ["Ho", 0.3155, 0.8757, 0.6005], ["Sr", 0.5017, 0.0134, 0.6992], ["O", 0.4713, 0.7771, 0.7873], ["O", 0.1494, 0.8107, 0.5727], ["N", 0.6575, 0.8202, 0.9121], ["Ho", 0.9692, 0.6504, 0.9384], ["O", 0.2988, 0.556, 0.6807], ["O", 0.7885, 0.031, 0.8509], ["Sr", 0.1453, 0.3091, 0.7093], ["O", 0.7761, 0.4457, 0.7275], ["Ho", 0.8807, 0.3046, 0.9419], ["O", 0.4137, 0.8594, 0.7354], ["N", 0.1832, 0.9626, 0.6194], ["O", 0.546, 0.9874, 0.6214], ["O", 0.3364, 0.4799, 0.9144], ["Sr", 0.0822, 0.7593, 0.6527], ["Sr", 0.2528, 0.5827, 0.8149], ["O", 0.8683, 0.2913, 0.6222], ["O", 0.1309, 0.6738, 0.7933], ["Ho", 0.6165, 0.9065, 0.7543], ["O", 0.4524, 0.0893, 0.8076], ["O", 0.7266, 0.1663, 0.9132], ["O", 0.8596, 0.691, 0.6248], ["O", 0.7003, 0.7832, 0.5705], ["Sr", 0.8568, 0.6799, 0.7122], ["O", 0.1501, 0.2929, 0.6245], ["Ho", 0.316, 0.312, 0.941], ["O", 0.934, 0.4982, 0.6703], ["O", 0.1088, 0.3743, 0.5716], ["Ho", 0.9971, 0.8573, 0.5936], ["O", 0.7847, 0.7529, 0.7999], ["Sr", 0.1401, 0.029, 0.8866], ["O", 0.4731, 0.006, 0.9632], ["O", 0.1707, 0.3538, 0.9621], ["O", 0.1417, 0.8072, 0.9659], ["O", 0.4358, 0.4247, 0.5719], ["Ho", 0.8379, 0.3171, 0.7058], ["Sr", 0.3166, 0.5255, 0.5987], ["Sr", 0.9202, 0.9832, 0.9466], ["Sr", 0.3286, 0.8834, 0.7784], ["Ho", 0.2158, 0.5535, 0.9402], ["O", 0.6707, 0.5756, 0.6738], ["Sr", 0.1664, 0.7129, 0.8816], ["O", 0.6783, 0.8318, 0.9657], ["Sr", 0.5384, 0.6525, 0.6995], ["N", 0.1994, 0.6413, 0.6261], ["Sr", 0.3358, 0.2105, 0.6028], ["O", 0.8471, 0.7136, 0.9644], ["O", 0.4979, 0.4675, 0.9622], ["O", 0.8764, 0.6609, 0.5704], ["Ho", 0.538, 0.8737, 0.9434], ["Sr", 0.1511, 0.3531, 0.8697], ["O", 0.8366, 0.9827, 0.624], ["O", 0.1927, 0.1751, 0.8489], ["Ho", 0.7453, 0.0974, 0.6513], ["Ho", 0.055, 0.4089, 0.6494], ["O", 0.0353, 0.5073, 0.9153], ["Sr", 0.6619, 0.5477, 0.5934], ["Ho", 0.3874, 0.7317, 0.6522], ["Ho", 0.4514, 0.6698, 0.8925], ["O", 0.7949, 0.4707, 0.7957], ["O", 0.7688, 0.0392, 0.7861], ["Ho", 0.7161, 0.4221, 0.6557], ["O", 0.3766, 0.6947, 0.9658], ["O", 0.3553, 0.7567, 0.9156], ["Ho", 0.6523, 0.1977, 0.5971], ["O", 0.1758, 0.886, 0.854], ["O", 0.943, 0.7173, 0.7591], ["Sr", 0.6994, 0.2205, 0.8074], ["O", 0.7564, 0.5528, 0.9203], ["O", 0.7236, 0.0917, 0.7224], ["N", 0.7111, 0.7966, 0.7324], ["O", 0.3024, 0.8286, 0.6767], ["Sr", 0.9847, 0.1265, 0.821], ["O", 0.102, 0.9594, 0.7994], ["O", 0.5468, 0.7, 0.6249], ["Sr", 0.2177, 0.6691, 0.7116], ["Ho", 0.6379, 0.8828, 0.5974], ["Sr", 0.6102, 0.301, 0.9191], ["Ho", 0.6613, 0.648, 0.9408], ["Sr", 0.9851, 0.5349, 0.5897], ["O", 0.4588, 0.0607, 0.5733], ["Ho", 0.839, 0.9914, 0.7045], ["O", 0.0459, 0.4327, 0.7253], ["O", 0.7214, 0.3703, 0.5711], ["Sr", 0.6563, 0.8513, 0.8174], ["Sr", 0.0669, 0.0801, 0.6515], ["Sr", 0.9402, 0.9423, 0.7639], ["O", 0.9901, 0.1152, 0.9067], ["Ho", 0.9676, 0.7249, 0.8019], ["O", 0.6708, 0.2243, 0.6734], ["O", 0.3156, 0.6193, 0.8607], ["N", 0.7661, 0.1028, 0.5749], ["O", 0.0285, 0.0835, 0.7256], ["Ho", 0.7823, 0.0322, 0.8914], ["O", 0.9144, 0.8727, 0.6768], ["O", 0.7191, 0.3288, 0.9616], ["Ho", 0.9719, 0.1844, 0.5953], ["O", 0.0206, 0.5086, 0.9645], ["O", 0.5891, 0.333, 0.6213], ["Sr", 0.6889, 0.571, 0.7693]]}, "definitions": "The barrier for holes is the channel's valence edge less the insulator's, and that for electrons is the insulator's conduction edge less the channel's. By our own rule, the glass's valence edge passes over one filled level for every 20 anions, which in oxides usually puts it 0.2 to 0.7 eV under the highest, and with nitrogen can put it further. Its conduction edge passes over up to as many empty levels that are spread over fewer than ten atoms.", "run_times": ["r²SCAN and HSE06 on the channel's crystal in our DFT code (4 atoms): 11 s on 16 vCPUs (Intel Xeon).", "melt, quench and vibrations of the glass with PET-MAD, 6 runs (101 atoms): 872 to 2,084 s each on 4 vCPUs (AMD EPYC, Intel Xeon).", "r²SCAN relaxation of the glass in our DFT code, 6 runs (101 atoms): 338 to 835 s each on 16 vCPUs (AMD EPYC, Intel Xeon).", "levels of the glass in our DFT code, once with HSE06 and twice with dielectric-dependent PBE0, 6 runs (101 atoms): 311 to 2,455 s each on 16 vCPUs (AMD EPYC, Intel Xeon).", "melt and quench of the insulator on the channel with PET-MAD, 10 runs (282 atoms): 1,030 to 6,044 s each on 16 vCPUs (AMD EPYC, Intel Xeon).", "r²SCAN relaxation of the stack in our DFT code, 10 runs (372 atoms): 423 to 3,792 s each on 16 vCPUs (AMD EPYC, Intel Xeon)."]}